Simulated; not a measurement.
{"material": "amorphous ZrO₂", "defect": "Nb in place of Zr", "method": "These results are calculated by density functional theory, in the hybrid HSE06 unless a key names another functional. The film is modelled by 6 periodic cells, with no surface, which were chosen from 12 for a low energy and a wide gap. First the learned potential PET-MAD-S 1.6 quenched them from the melt at about 70 K/ps, with springs to keep hot anions from pairing. r²SCAN then aged each by keeping whichever of over 100 local disturbances lowered it, and r²SCAN+rVV10 relaxed it to zero stress. Plain r²SCAN then relaxed its atoms once more. Each site is a random Zr atom of a cell. The film only relaxes about the defect, and isn't melted or annealed with it, so an impurity that was there during growth may be bonded otherwise. Our plane-wave PAW DFT code relaxed each charge at fixed volume and spin, first in r²SCAN (500 eV) from distorted starts and from the neighbouring charges' structures, and then in HSE06 (450 eV) from the best of those, at Γ. Spin–orbit coupling and zero-point motion are left out. Charged cells have Kumagai and Oba's correction, and vertical levels that of Gake et al., both in our own code, with the film's dielectric constants from perturbation theory in r²SCAN, at Γ in one to three of its cells.", "known_error": "In our tests, mostly on vacancies, H and main-group guests in oxides and nitrides, a site's thermodynamic level in HSE06 moved by 0.05 eV in VASP at the same structures (root mean square), by 0.2 in a cell four times as large, and by 0.2 with 60% more starts, which moved a mean of six sites by 0.1. Most hardly moved, and a few by 1 eV or more. Those starts moved HSE06's vertical levels by 0.4 eV, and formation energies in both HSE06 and r²SCAN by 0.2, apart from two sites in Si₃N₄. Where we compared them, HSE06's gaps of such cells lay from about 1.5 eV under measured ones (SiO₂ and AlN) to about 1 over (Nb₂O₅), so whether a level near an edge is in a real film's gap isn't settled.", "check_against_measurements": "In HSE06, eleven vertical levels in amorphous oxides were 0.9 eV from measured absorption, photoemission and detrapping energies (root mean square), which misses our bar of 0.6, though an absorption also has the attraction that these leave out. The error in a change was 1.2 eV, against 2.1 for predicting none. HSE06's thermodynamic levels in two silicate glasses failed against redox potentials in melts: under 80% of pairs were in order, and changes were worse than predicting none. A melt compensates each charge and these cells don't, and the errors follow the defect's charge, by about 1 eV for each unit.", "definitions": "A level is the Fermi level at which two relaxed charges are equal in energy, whatever barrier lies between them. A vertical level keeps the atoms of its first charge, and has no attraction between electron and hole. Each method's edges are its own highest filled and lowest empty levels of the same cell with nothing added. They can be tail states, and they and the film's own traps can lie on the miscoordinated atoms that a fast quench leaves. U is the level at which a charge gains an electron less that at which it loses one. It is given only at sites where every carrier is on or beside the defect, and the spin on the Nb changes in both steps with no bond between anions made or broken, so its mean needn't be the difference of the mean levels. A carrier counts as spread if under about half of it lies in a sphere of 15 atoms' volume. So small a cell can't hold a shallow, hydrogen-like state. A state with no unpaired electron is spin-restricted. Each method has its own state of each charge, which is the lowest that it found, except that one with a spread carrier has to be 0.7 eV lower to count, and one with a carrier trapped elsewhere 0.5 eV. Charges that weren't tried can be lower, as the film itself can trap further carriers. A bond is any contact within 0.45 Å of the covalent radii's sum that no third atom bridges at over 80°. Formation energies have the Fermi level at the method's own valence edge, and exchange atoms with bcc Nb and ω-Zr. They leave out what the glass itself gained, where undoing the defect shows a gain. If the Nb held all the change, its formal valence would be the charge plus 4. An atom's spin or share is that in its Voronoi cell.", "charges_tried": ["+1", "0", "−1"], "site": "4 of 6", "place_angstrom": [1.23, 9.45, 3.61], "bonds_of_the_Zr_that_was_there_in_r2scan": "O at 2.06, O at 2.11, O at 2.15, O at 2.17, O at 2.28, O at 2.32, O at 2.33, O at 2.39 Å", "the_host_cells_atoms_by_number_of_bonds_in_r2scan": {"O": {"2": 1, "3": 39, "4": 31, "5": 1}, "Zr": {"5": 1, "6": 10, "7": 18, "8": 6, "9": 1}}, "structure_before_relaxing_made_from_the_r2scan_host": {"lattice_angstrom": [[11.041, -0.107, 0.122], [-0.105, 10.782, 0.028], [0.122, 0.026, 10.953]], "positions_angstrom": {"O1": [5.51, 8.08, 8.32], "O2": [8.86, 9.59, 6.84], "O3": [7.61, 2.28, 3.08], "O4": [1.16, 2.98, 8.62], "O5": [11.15, 0.5, 3.02], "O6": [10.38, 8.75, 3.16], "O7": [1.52, 3.02, 2.98], "O8": [6.47, 6.99, 5.69], "O9": [3.62, 4.67, 4.07], "O10": [1.68, 5.75, 6.64], "O11": [10.13, 2.62, 3.97], "O12": [0.01, 10.02, 5.31], "O13": [8.97, 2.96, 6.81], "O14": [3.44, 6.19, 1.74], "O15": [5.95, 10.81, 1.0], "O16": [10.96, 1.45, 0.61], "O17": [1.36, 7.7, 2.43], "O18": [6.65, 10.37, 7.87], "O19": [3.98, 9.47, 10.57], "O20": [6.3, 4.5, 7.44], "O21": [0.98, 7.93, 10.6], "O22": [0.72, 5.46, 1.34], "O23": [4.55, 5.43, 10.55], "O24": [4.47, 9.23, 6.11], "O25": [5.47, 8.26, 1.84], "O26": [9.02, 11.32, 9.09], "O27": [6.74, 1.75, 6.03], "O28": [7.2, 5.17, 1.77], "O29": [3.93, 6.95, 5.13], "O30": [5.68, 6.32, 3.46], "O31": [2.52, 0.99, 10.52], "O32": [7.64, -1.32, 10.39], "O33": [5.76, 2.84, 0.75], "O34": [9.82, 8.29, 8.94], "O35": [1.56, 7.88, 5.03], "O36": [2.75, 9.08, 8.3], "O37": [1.91, 10.08, 1.52], "O38": [4.08, 3.5, 6.29], "O39": [7.22, 4.72, 9.86], "O40": [0.88, 5.55, 4.19], "O41": [8.94, 8.22, 0.98], "O42": [7.56, 8.13, 3.37], "O43": [6.88, 9.59, 5.28], "O44": [6.84, 4.45, 4.73], "O45": [9.06, 0.79, 5.12], "O46": [0.67, 7.89, 7.31], "O47": [8.34, 10.53, 2.71], "O48": [5.5, -0.41, 3.36], "O49": [9.83, 6.15, 10.54], "O50": [5.21, 0.97, 9.47], "O51": [3.99, 3.34, 8.91], "O52": [4.86, 1.91, 4.15], "O53": [9.47, 3.35, 9.7], "O54": [9.57, 6.08, 2.7], "O55": [1.84, 5.56, 9.3], "O56": [7.26, 2.23, 8.6], "O57": [9.19, 7.46, 5.36], "O58": [6.47, 7.07, 10.67], "O59": [8.13, 1.59, 0.54], "O60": [2.18, 0.72, 4.27], "O61": [10.13, 5.5, 7.65], "O62": [3.83, 1.21, 1.72], "O63": [4.37, 0.84, 7.04], "O64": [9.39, 4.86, 4.84], "O65": [3.43, 8.74, 3.34], "O66": [2.5, 3.34, 0.59], "O67": [1.54, 2.87, 5.88], "O68": [10.7, 0.94, 7.19], "O69": [9.55, 3.51, 1.63], "O70": [7.68, 6.7, 8.24], "O71": [0.52, 10.59, 9.18], "O72": [4.08, 5.98, 7.49], "Zr73": [10.72, 9.62, 7.65], "Zr74": [2.8, 7.58, 6.77], "Zr75": [7.3, 9.25, 1.59], "Zr76": [3.0, 2.78, 4.47], "Zr77": [8.45, 4.33, 8.25], "Zr78": [0.15, 6.69, 9.0], "Zr79": [5.44, 2.51, 7.7], "Zr80": [7.26, 0.61, 10.04], "Zr81": [8.38, 7.53, 10.12], "Zr82": [1.66, 1.44, 1.62], "Zr83": [7.89, 3.7, 0.48], "Zr84": [10.78, 4.38, 3.03], "Zr85": [10.85, 1.71, 9.5], "Zr86": [5.32, 11.05, 5.41], "Zr87": [4.04, 9.83, 1.67], "Zr88": [5.87, 1.57, 2.38], "Zr89": [5.1, 5.24, 5.52], "Zr90": [5.41, 8.26, 4.19], "Zr91": [10.85, 6.29, 5.84], "Zr92": [1.96, 9.71, 10.28], "Zr93": [7.88, 6.15, 3.91], "Zr94": [2.4, 4.1, 7.58], "Zr95": [9.0, 9.47, 4.52], "Zr96": [2.4, 5.25, 0.23], "Zr97": [5.48, 6.19, 1.32], "Zr98": [2.59, 6.54, 3.58], "Zr99": [8.26, 3.01, 4.91], "Zr100": [0.26, 1.38, 5.06], "Zr101": [9.49, 1.45, 2.2], "Zr102": [7.15, 8.35, 7.05], "Zr103": [4.1, 2.28, 10.67], "Zr104": [10.69, 7.28, 1.55], "Zr105": [8.44, 0.9, 7.16], "Zr106": [4.62, 9.93, 8.41], "Zr107": [5.67, 6.0, 8.92], "Nb108": [1.23, 9.45, 3.61]}}, "gap_in_hse06_ev": 4.98, "gap_in_r2scan_ev": 3.82, "levels": [{"charges": "+1/0", "above_valence_edge_in_hse06_ev": 3.71, "below_conduction_edge_in_hse06_ev": 1.27, "above_valence_edge_in_r2scan_ev": 3.01}, {"charges": "0/−1", "above_valence_edge_in_hse06_ev": 4.8, "below_conduction_edge_in_hse06_ev": 0.18, "above_valence_edge_in_r2scan_ev": 3.87}], "vertical_levels": [{"from_charge": "+1", "to_charge": "0", "above_valence_edge_in_hse06_ev": 4.83, "below_conduction_edge_in_hse06_ev": 0.14}, {"from_charge": "0", "to_charge": "+1", "above_valence_edge_in_hse06_ev": 2.63, "below_conduction_edge_in_hse06_ev": 2.35}, {"from_charge": "−1", "to_charge": "0", "above_valence_edge_in_hse06_ev": 3.72, "below_conduction_edge_in_hse06_ev": 1.26}], "u_by_charge_in_hse06_ev": {"0": 1.09}, "states_in_hse06": [{"charge": "+1", "unpaired_electrons": 0, "lowest_of_the_charges_tried_at_fermi_levels": "below 3.71 eV", "formation_energy_in_r2scan_ev": 0.28, "correction_included_in_hse06_ev": 0.05, "bonds_of_the_added_Nb": "O at 1.94, O at 1.98, O at 2.03, O at 2.05, O at 2.09, O at 2.27, O at 2.32, O at 2.48 Å", "unpaired_electrons_tried_in_either_method": [0], "starts": {"HSE06": 1, "r²SCAN": 6}, "largest_force_ev_per_angstrom": 0.039, "relaxed_positions_of_atoms_that_moved_over_0.15_angstrom": {"O24": [4.63, 9.24, 6.17], "O60": [2.1, 0.38, 4.2], "O70": [7.64, 6.86, 8.25], "Zr102": [7.02, 8.45, 7.06]}}, {"charge": "0", "unpaired_electrons": 1, "carriers": "on or beside the defect", "lowest_of_the_charges_tried_at_fermi_levels": "above 3.71 eV and below 4.80 eV", "formation_energy_in_r2scan_ev": 3.29, "bonds_of_the_added_Nb": "O at 2.04, O at 2.05, O at 2.13, O at 2.18, O at 2.25, O at 2.27, O at 2.34, O at 2.35 Å", "atoms_with_most_spin": [{"atom": "Nb108", "spin": 0.79}], "unpaired_electrons_tried_in_either_method": [1], "starts": {"HSE06": 1, "r²SCAN": 9}, "largest_force_ev_per_angstrom": 0.032}, {"charge": "−1", "unpaired_electrons": 0, "carriers": "on or beside the defect", "lowest_of_the_charges_tried_at_fermi_levels": "above 4.80 eV", "formation_energy_in_r2scan_ev": 7.16, "correction_included_in_hse06_ev": 0.08, "bonds_of_the_added_Nb": "O at 2.07, O at 2.11, O at 2.18, O at 2.22, O at 2.25, O at 2.27, O at 2.27, O at 2.47 Å", "other_minima": [{"uncorrected_energy_over_this_in_hse06_ev": -0.36, "unpaired_electrons": 2, "carriers": "some trapped elsewhere in the film"}], "unpaired_electrons_tried_in_either_method": [0, 2], "starts": {"HSE06": 2, "r²SCAN": 9}, "largest_force_ev_per_angstrom": 0.022, "relaxed_positions_of_atoms_that_moved_over_0.15_angstrom": {"O24": [4.63, 9.22, 6.15], "O37": [1.75, 9.94, 1.36], "O60": [2.17, 0.77, 4.67], "Zr102": [7.02, 8.44, 7.04]}}]}